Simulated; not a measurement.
{"formula": "Y2FeSn6", "space_group": "Cmmm", "property": "plasma frequency and Fermi velocity", "method": {"name": "r²SCAN", "program": "The DFT code and BoltzTraP2 26.3.1", "known_error": "In our tests on 28 metals, its plasma frequencies missed the measured ones by 13% in the median and were mostly too high, most of all in the magnets Fe and FeSn, at 1.7 and 2.6 times the measured."}, "notes": ["BoltzTraP2 interpolated the bands from 2625 irreducible k-points. The sums over the Fermi surface are at 300 K, without spin–orbit coupling. The plasma frequency is Drude's, unscreened. All electrons are taken to have one mean free path λ, which isn't calculated. Correlations that make electrons heavier are left out.", "These are the figures of the magnetic order that is given, and can change much with that order.", "The remaining notes are on the crystal's structure and ground state.", "r²SCAN puts the magnetic metals Cr, Fe and Co too low in energy beside many of their compounds, so one that has been made can seem unstable, most of all where that element is among its competing phases. r²SCAN puts grey tin, the reference for Sn, about 0.1 eV per atom too far below white tin, the metal (against the real difference in Mehl et al., arXiv:2010.07168). So a metal's formation energy can be about 0.1 eV too high for each Sn atom, as our fit to measured intermetallics also finds, with a wide scatter. That changes its energy above the hull only where elemental Sn is a competing phase.", "r²SCAN can give a metal moments that are too large, or that the real one lacks, and can choose the wrong order."], "values": {"plasma_frequency_eV": 3.53, "rms_fermi_velocity_1e5_m_per_s": 5.48, "resistivity_times_mean_free_path_1e-16_ohm_m2": 23.9, "lowest_plasma_frequency_eV": 2.27, "highest_plasma_frequency_eV": 4.27, "resistivity_times_mean_free_path_along_best_axis_1e-16_ohm_m2": 17.4, "resistivity_times_mean_free_path_along_worst_axis_1e-16_ohm_m2": 48.7}, "structure": {"cell": {"a": 4.352, "b": 23.124, "c": 4.439}, "sites": [["Y", "4i", 0, 0.1768, 0], ["Fe", "2c", 0.5, 0, 0.5], ["Sn", "4i", 0, 0.4303, 0], ["Sn", "4j", 0, 0.0709, 0.5], ["Sn", "4j", 0, 0.2929, 0.5]], "relaxed_in": "r²SCAN", "starting_structure": "a calculated one from the Open Quantum Materials Database"}, "ground_state": {"method": "r²SCAN", "program": "dft", "energy_above_hull_meV_per_atom": 47, "magnetic_order": "antiferromagnetic"}, "notes_on_the_results": {"notes": ["The plasma frequency is 4.27 eV along a, 3.75 along c and 2.27 along b, with a root mean square of 3.53. On their own k-mesh, these sums have 0.40 states per eV and atom at the Fermi level.", "The resistivity times λ is 17.4 × 10⁻¹⁶ Ω m² along a, 21.2 along c and 48.7 along b, with a harmonic mean of 23.9."]}, "run_times": {"this_property": ["r²SCAN single point with band energies, 14 runs (18 atoms, 240 k-points, spin-polarised): from 65 s (bands at 162 k-points) to 4.2 min (bands at 525 k-points) on 16 vCPUs (AMD EPYC), summing to 42 min.", "BoltzTraP2, band interpolation and Boltzmann transport, 5 runs (18 atoms, 18 bands): from 4 s (57 irreducible k-points) to 33 s (2,625 irreducible k-points) on 4 vCPUs (Intel Xeon), summing to 57 s.", "Together these used 11 vCPU-hours."]}}